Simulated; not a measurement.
{"formula": "Ba4Ir3O10", "space_group": "P2_1/c", "property": "surface energy and work function", "of": {"face": "(1 0 0)", "termination": "O, with Ba at 0.10 Å and IrO at 1.96 Å beneath it as cut"}, "method": {"name": "r²SCAN on a slab", "program": "dft", "known_error": "In our r²SCAN tests on four faces of Fe and Ni, work functions were 0.25 to 1.0 eV too low, and Fe's mean surface energy matched measurement; other magnets' are untested."}, "notes": ["The slab was started in the crystal's magnetic order, and no other was tried at the face.", "The surface stress is rough: in our test on one face of a metal, it went from 0.8 to 1.9 N/m with the mesh and the thickness.", "The cut isn't flat, but goes round some atoms.", "The slab is bare and stoichiometric. A learned potential (PET-OMat) chose its cut and starting positions, from which r²SCAN relaxed it. A reconstruction may have been missed, and no other thickness was tried.", "The values leave out spin–orbit coupling.", "The remaining notes are on the crystal's structure and ground state.", "Without a U, r²SCAN can turn an insulating oxide or halide with moments into a metal.", "r²SCAN can give a metal moments that are too large, or that the real one lacks, and can choose the wrong order."], "caution": "The crystal's structure or ground state is in some doubt; see the notes after the results.", "structure": {"cell": {"a": 7.274, "b": 13.117, "c": 5.786, "beta": 112.56}, "sites": [["Ba", "4e", 0.0833, 0.1374, 0.5354], ["Ba", "4e", 0.4843, 0.1103, 0.2381], ["Ir", "2a", 0, 0, 0], ["Ir", "4e", 0.2412, 0.6499, 0.6332], ["O", "4e", 0.0741, 0.151, 0.0224], ["O", "4e", 0.2224, 0.5256, 0.8393], ["O", "4e", 0.2114, 0.5416, 0.3662], ["O", "4e", 0.2367, 0.7273, 0.9318], ["O", "4e", 0.4695, 0.1491, 0.7296]], "relaxed_in": "r²SCAN", "starting_structure": "a measured one from the Crystallography Open Database", "slab": {"atoms": 68, "thickness_A": 13.4, "surface_cell": {"a": 5.79, "b": 13.12, "gamma": 90.0}}}, "values": {"surface_energy_J_per_m2": 0.67, "work_function_eV": 2.5, "tensile_surface_stress_averaged_over_directions_N_per_m": 0.7, "outer_atoms_move_out_from_slab_middle_A": {"O": -0.01}}, "ground_state": {"method": "r²SCAN", "program": "dft", "energy_above_hull_meV_per_atom": 0, "magnetic_order": "ferromagnetic", "kind_of_order_is_decided_in_this_method": false}, "notes_on_the_results": {"notes": ["The cut breaks 21.1 Ba–O (2.60 to 3.04 Å) bonds per nm², besides 5.3 Ba–O (3.42 Å) contacts, for the two new faces together.", "The remaining notes are on the crystal's structure and ground state.", "The magnetic order is undecided, since the lowest states are too close to rank with confidence.", "Spin–orbit coupling takes the ground state's density of states at the Fermi level from 0.24 to 0.36 per eV per atom.", "Spin–orbit coupling takes the ground state's largest spin moment from 0.21 to 0.08 μB."]}, "run_times": {"this_property": ["The learned potential PET-OMat, first guess at the structure, which DFT may not use (34 atoms): 13 s on 4 vCPUs (AMD EPYC).", "The learned potential PET-OMat, screening and relaxations of candidate slabs, 4 runs: from 77 s (at most 96 atoms, 1 face) to 5.4 min (at most 96 atoms, 5 faces) on 16 vCPUs, summing to 14 min.", "r²SCAN relaxation in a fixed cell, 4 runs (spin-polarised, cell with vacuum): from 31 min (34 atoms, 35 k-points, 10 steps) to 2.0 h (68 atoms, 21 k-points, 11 steps) on 16 vCPUs (AMD EPYC), summing to 3.7 h.", "r²SCAN single point, 6 runs (spin-polarised): from 4.6 min (34 atoms, 400 k-points) to 27 min (34 atoms, 440 k-points) on 16 vCPUs (AMD EPYC), summing to 70 min.", "r²SCAN single point (68 atoms, 40 k-points, spin-polarised, cell with vacuum): 18 min on 32 vCPUs (AMD EPYC).", "r²SCAN single point with band energies (34 atoms, 80 k-points, bands at 29 k-points, spin-polarised, cell with vacuum): 10 min on 16 vCPUs (AMD EPYC).", "Together these used 94 vCPU-hours.", "These runs were for 4 cuts of its faces together."]}}